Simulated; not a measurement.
{"formula": "NaNiAsO4", "space_group": "R-3", "property": "band gap and magnetic moments under pressure", "method": {"name": "r²SCAN+U (U = 2.4 eV on Ni), from cells of slightly less and more volume with the shape and atoms relaxed, at 0 K", "program": "dft", "known_error": "In our tests of r²SCAN on nine mostly stiff crystals without moments, the gap's dE/d ln V was on average 1.0 eV from the measured one and its dE/dP 7 meV per GPa, though a soft crystal's error per GPa can be many times that, and those tests say nothing of a magnet's slopes."}, "notes": ["The remaining notes are on the crystal's structure and ground state.", "In our tests on oxides of divalent Mn or Ni, the gap in r²SCAN with a U was mostly too narrow, by up to 1.8 eV.", "r²SCAN+U can choose the wrong magnetic order, or give one to a crystal that really has none."], "structure": {"cell": {"a": 4.955, "c": 26.396}, "sites": [["Na", "6c", 0, 0, 0.2129], ["Ni", "6c", 0, 0, 0.3357], ["As", "6c", 0, 0, 0.0664], ["O", "6c", 0, 0, 0.129], ["O", "18f", -0.0007, 0.3434, 0.3791]], "relaxed_in": "r²SCAN+U (U = 2.4 eV on Ni)", "starting_structure": "a calculated one from the Materials Project"}, "values": {"gap_slope_with_pressure_meV_per_GPa": 28.2, "gap_slope_with_log_volume_eV": -2.23, "least_direct_gap_slope_with_log_volume_eV": -2.19, "log_moment_slope_with_log_volume": 0.0, "hydrostatic_bulk_modulus_GPa": 79.1}, "ground_state": {"method": "r²SCAN+U", "program": "dft", "energy_above_hull_meV_per_atom": 0, "band_gap_eV": 3.67, "magnetic_order": "antiferromagnetic"}, "notes_on_the_results": {"notes": ["With 2% less and more volume (steps of 0.02 in ln V), and the shape and atoms relaxed, in the same magnetic order, the pressure changes by +1.67 and −1.50 GPa, which is a bulk modulus of 79.1 GPa. Each 1% of volume changes a by 0.30% and c by 0.40%.", "The r²SCAN+U gap changes by +44 meV when squeezed and by −45 meV when stretched, so dE/d ln V is −2.23 eV and dE/dP is 28.2 meV per GPa.", "The least direct gap changes by +43 meV when squeezed and by −44 meV when stretched, so its dE/d ln V is −2.19 eV and its dE/dP is 27.8 meV per GPa.", "The integral of the spin density's size, which is 0.28 μB per atom, changes by 0.00% when squeezed and by 0.00% when stretched, so d ln m/d ln V is 0.00."]}, "run_times": {"this_property": ["r²SCAN+U relaxation in a fixed cell, 9 runs (28 atoms, 120 k-points, spin-polarised): from 49 s (2 steps) to 97 s (4 steps) on 16 vCPUs (AMD EPYC), summing to 12 min.", "r²SCAN+U single point with band energies, 3 runs (28 atoms, 120 k-points, bands at 69 k-points, spin-polarised): 36 to 52 s each on 16 vCPUs (AMD EPYC), summing to 2.3 min.", "Together these used 3.7 vCPU-hours."]}}